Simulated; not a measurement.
{"formula": "LaRh4B", "space_group": "P6/mmm", "property": "electric field gradients and quadrupole couplings", "method": {"name": "r²SCAN", "program": "dft", "known_error": "In our tests on 74 crystals, 83 quadrupole couplings of various elements lay typically 10% from the measured ones, and within 25% four times in five, though small ones can be far off."}, "notes": ["The gradients are for atoms at rest. Vzz is the tensor's principal value of largest size. A coupling is the size of eQVzz/h, for the isotope's tabulated quadrupole moment Q (Stone, IAEA, INDC(NDS)-0833, 2021). A site's number counts its element's sites in the structure's order."], "values": {"sites": {"La1": {"Vzz_1e21_V_per_m2": 13.7, "asymmetry": 0.0, "isotope": "139La", "quadrupole_coupling_size_MHz": 68.2, "highest_NQR_line_MHz": 14.6}, "La2": {"Vzz_1e21_V_per_m2": 20.4, "asymmetry": 0.0, "isotope": "139La", "quadrupole_coupling_size_MHz": 102, "highest_NQR_line_MHz": 21.8}, "Rh1": {"Vzz_1e21_V_per_m2": null}, "Rh2": {"Vzz_1e21_V_per_m2": -7.55, "asymmetry": 0.34}, "B": {"Vzz_1e21_V_per_m2": -0.52, "asymmetry": 0.0, "Vzz_axis": "along c", "isotope": "11B", "quadrupole_coupling_size_MHz": 0.507, "highest_NQR_line_MHz": 0.254}}}, "structure": {"cell": {"a": 5.409, "c": 7.398}, "sites": [["La", "1a", 0, 0, 0], ["La", "1b", 0, 0, 0.5], ["Rh", "2c", "1/3", "2/3", 0], ["Rh", "6i", 0.5, 0, 0.2971], ["B", "2d", "1/3", "2/3", 0.5]], "relaxed_in": "r²SCAN", "starting_structure": "a calculated one from the Alexandria database"}, "ground_state": {"method": "r²SCAN", "program": "dft", "energy_above_hull_meV_per_atom": 45, "magnetic_order": "none"}, "notes_on_the_results": {"notes": ["In 10²¹ V/m², Vzz comes out as +0.03 (asymmetry 0.00) at Rh1. That isn't given as a value, since it changes much with the k-points.", "By Löwdin's projections, B's p orbital along the axis of Vzz holds 0.89 electrons, and the two across it 0.78 each on average. These counts move charge from anions to cations, so they compare only between sites with like neighbours, and to about 0.03 electron. In our tests an imbalance of under 0.2 electron followed the gradient poorly.", "At La1, La2 and Rh2, a coarser mesh of k-points may change the gradient by up to a quarter, or by 0.04 × 10²¹ V/m² where it is small."]}, "run_times": {"this_property": ["r²SCAN single point with electric field gradients (12 atoms, 1,296 k-points): 11 s on 16 vCPUs (Intel Xeon).", "r²SCAN single point with electric field gradients (12 atoms, 567 k-points): 18 s on 4 vCPUs (Intel Xeon).", "r²SCAN single point (12 atoms, 567 k-points): 27 s on 4 vCPUs (AMD EPYC).", "Together these used 5.9 vCPU-minutes."]}}